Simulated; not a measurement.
{"formula": "ZnTiO3", "space_group": "R-3c", "property": "lattice thermal conductivity", "of": {"temperature_K": 300}, "method": {"name": "harmonic phonons by finite displacements in r²SCAN", "program": "Our DFT code for the forces and phonopy 4.13 for the interpolation, with our own scripts for the force constants and sums", "known_error": "In our tests of r²SCAN, 11 of 136 crystals with a measured structure had an imaginary mode, and in 7 crystals whose lowest mode was at 20i to 73i cm⁻¹, VASP's lay within 9 cm⁻¹ of it."}, "notes": ["The remaining notes are on the crystal's structure and ground state.", "The gap in r²SCAN is typically 20 to 30% too narrow, by our tests."], "caution": "Some of these results are doubtful; see the notes after them.", "values": {"conductivity_W_per_m_K": null}, "structure": {"cell": {"a": 5.123, "c": 13.504}, "sites": [["Zn", "6a", 0, 0, 0.25], ["Ti", "6b", 0, 0, 0], ["O", "18e", 0.376, 0, 0.25]], "relaxed_in": "r²SCAN", "starting_structure": "a guess, made by putting other elements into a known structure and scaling its cell"}, "ground_state": {"method": "r²SCAN", "program": "our DFT code", "energy_above_hull_meV_per_atom": 67, "magnetic_order": "none"}, "notes_on_the_results": {"notes": ["No conductivity was calculated, since the Boltzmann equation needs every phonon to be real.", "There are imaginary modes at 4 of the 4 wavevectors that were calculated. The lowest calculated mode is 137i cm⁻¹ at Γ. It has 70% of its kinetic energy on O and 21% on Zn, and moves the atoms mostly along c. O moves furthest. So the crystal would distort at 0 K, unless zero-point motion prevents it. Heat can make such a structure stable, which harmonic phonons can't show.", "The remaining notes are on the crystal's structure and ground state.", "Another structure of this formula, one from the Materials Project in space group R-3, lies 58 meV per atom below the crystal."]}, "run_times": {"this_property": ["Our DFT code, r²SCAN single point, 9 runs (10 atoms, 200 k-points): 9 to 22 s each on 4 vCPUs (AMD EPYC), summing to 3.0 min.", "Our DFT code, r²SCAN single point, 21 runs (20 atoms, 100 k-points): 12 to 28 s each on 16 vCPUs (AMD EPYC), summing to 6.0 min.", "Our DFT code, r²SCAN DFPT permittivity and Born charges with their ground state (10 atoms, 162 k-points, further k-points of its own for the field's response): 13 s on 16 vCPUs (AMD EPYC).", "phonopy, phonon spectrum and thermal properties from given force constants (10 atoms): 5 s on 4 vCPUs (AMD EPYC).", "phonopy, phonon density of states from given force constants (10 atoms): 4 s on 4 vCPUs (AMD EPYC).", "Together these used 1.9 vCPU-hours."]}}